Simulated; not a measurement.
{"formula": "Y6BiO12", "space_group": "R-3", "property": "dielectric response", "method": {"name": "r²SCAN finite displacements for the vibrations and the Born charges, by forces and Berry phases, and PBEsol perturbation theory for the electronic permittivity, at 0 K, in its magnetic order and averaged over that order's domains", "program": "dft", "known_error": "In our tests on magnetic insulators, nearly all with a U, PBEsol's electronic permittivity on its own structures was typically 17% above the measured one (17 crystals, whose mean errors ran from 5 to 40%), and in CrN, where it stood in as it does here, both permittivities were about 35% above those of one measured film."}, "notes": ["The values leave out spin–orbit coupling.", "The remaining notes are on the crystal's structure and ground state.", "Where the moments lie on non-metals, the gap in r²SCAN can be far narrower than a hybrid functional's.", "r²SCAN can choose the wrong magnetic order, or give one to a crystal that really has none."], "caution": "Some of these results are doubtful; see the notes after them.", "structure": {"cell": {"a": 9.915, "c": 9.333}, "sites": [["Y", "18f", 0.0485, 0.258, 0.6488], ["Bi", "3a", 0, 0, 0], ["O", "18f", 0.0388, 0.2239, 0.3986], ["O", "18f", 0.0425, 0.2023, 0.889]], "relaxed_in": "r²SCAN", "starting_structure": "a calculated one from the Alexandria database"}, "values": {"static_permittivity": null, "electronic_permittivity": null, "ionic_permittivity": null, "refractive_index": null, "principal_refractive_indices": null, "birefringence": null, "reflectance_below_the_gap": null, "electronic_polarisability_Å3_per_formula_unit": null, "static_permittivity_tensor": null, "electronic_permittivity_tensor": null, "born_charges_e": null, "infrared_active_frequencies_cm-1": null, "permittivity_that_each_adds": null, "other_optical_frequencies_cm-1": null, "highest_polar_longitudinal_frequency_cm-1": null}, "ground_state": {"method": "r²SCAN", "program": "dft", "energy_above_hull_meV_per_atom": 15, "magnetic_order": "antiferromagnetic"}, "notes_on_the_results": {"notes": ["Perturbation theory here doesn't take r²SCAN with spin, so the electronic permittivity is PBEsol's, on the same structure. HSE06 gave no electronic permittivity. The response to a field didn't converge with the k-points of our usual mesh, and no finer one was run. So PBEsol stood in for HSE06. In our tests PBEsol+U's value was 8 to 34% above HSE06's in seven magnets, and 81% in one with a narrow gap, so it doesn't compare well with another crystal's in HSE06.", "The numbers that follow are only as calculated, and are too unsure to count as results. In PBEsol the least direct gap is only 0.23 eV, under our limit of 0.3 eV, below which the response to a field may not be converged.", "Electronic permittivity ε∞, with the ions held: 10.60 in the plane of a and b and 7.83 along c, with a mean of 9.68. Well below the gap and above the vibrations, the mean gives a refractive index of 3.111, and the birefringence is 0.458, with the lower index for a field along c.", "Born charges in e, as means over directions: Y +3.76 (principal values +2.93, +3.65 and +4.69), Bi +4.69 (principal values +3.92, +5.08 and +5.08), O1 −2.29 (principal values −2.91, −2.18 and −1.78), O2 −2.25 (principal values −2.80, −2.15 and −1.80).", "Static permittivity, with the ions free and the cell held: 20.1 in the plane of a and b and 17.3 along c, with a mean of 19.2. Of the 9.48 that the ions add to the mean permittivity, 3.11 comes from the vibration at 330 cm⁻¹ (kinetic energy 84% O), 1.85 from that at 275 cm⁻¹ (77% O and 22% Y) and 0.85 from that at 205 cm⁻¹ (73% Y and 25% O). The lowest vibration that adds 0.1 or more is at 140 cm⁻¹ (50% Y and 42% Bi), and adds 0.13. The polar vibrations' mean frequency, weighted by what each adds and taken over inverse squares, is 280 cm⁻¹.", "Optical vibrations at Γ, without the longitudinal shift, run from 132 to 639 cm⁻¹, and number 54. The lowest optical vibration's kinetic energy is 91% Y, and the highest one's 99% O. With the field that a long polar wave brings, the polar vibrations reach 579 cm⁻¹ at most, so the highest frequency is still the 639 of one that isn't polar.", "A comparison in PBEsol, on the crystal relaxed again, gave no result. In PBEsol the crystal has no gap, so it screens a steady field completely. That relaxation, and any run in PBEsol with phonons or Berry phases, count in this record's times, but not in its values.", "The remaining notes are on the crystal's structure and ground state.", "In its magnetic order, a distortion strains the crystal by up to 2.1% and shifts atoms by up to 0.08 Å, which is averaged out in the structure that is given.", "The ground state's band edges weren't searched for again with spin–orbit coupling, so its gap with that may be too wide."]}, "run_times": {"this_property": ["r²SCAN finite-difference Γ-point phonons with their ground state (38 atoms, 96 k-points, spin-polarised): 2.9 h on 16 vCPUs (AMD EPYC).", "r²SCAN single point with Berry-phase polarisation, 58 runs (38 atoms, 108 k-points, spin-polarised): 5.9 to 13 min each on 16 vCPUs (AMD EPYC), summing to 9.0 h.", "HSE06 single point (38 atoms, 18 k-points, spin-polarised): 22 min on 16 vCPUs (Intel Xeon).", "HSE06 DFPT permittivity and Born charges with their ground state (38 atoms, 18 k-points, spin-polarised): 76 min on 32 vCPUs (AMD EPYC).", "PBEsol single point, 3 runs (38 atoms, spin-polarised): from 8 s (24 k-points) to 2.0 min (196 k-points) on 16 vCPUs (AMD EPYC), summing to 2.8 min.", "PBEsol single point with band energies, 3 runs (38 atoms, spin-polarised): from 55 s (96 k-points, bands at 46 k-points) to 20 min (196 k-points, bands at 248 k-points) on 16 vCPUs, summing to 23 min.", "PBEsol DFPT permittivity and Born charges with their ground state (38 atoms, 96 k-points, 384-point k-mesh for the field's response in a reduced basis, spin-polarised): 26 min on 32 vCPUs (Intel Xeon).", "PBEsol relaxation, 3 runs (38 atoms, spin-polarised): from 1.9 min (100 k-points, 3 steps) to 6.7 min (40 k-points, 15 steps) on 16 vCPUs, summing to 12 min.", "Together these used 261 vCPU-hours."]}}